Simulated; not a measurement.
{"material": "amorphous Si₅₂B₃₆Sr₁₂ oxide", "nominal_atomic_percent": {"B": 13.33, "O": 62.96, "Si": 19.26, "Sr": 4.44}, "how_its_cells_were_made": "The learned potential PET-MAD-S 1.6 cooled 6 melts of about 100 atoms (starting temperature 4100 to 4500 K) at 110 to 120 K/ps, with its pressure corrected to DFT's, to 45% of their starting temperature, and then to 300 K in a few ps. VASP, in r²SCAN+rVV10 without spin, then relaxed each glass's atoms and volume at 0 K. Springs kept the hot anions from pairing. So fast a quench leaves more disorder than a real glass has, and the composition may really crystallise or unmix.", "cell": "Number 6 of 6. One cell's values scatter about the glass's.", "atoms_in_the_cell": {"B": 14, "O": 65, "Si": 20, "Sr": 4}, "structure": {"method": "A learned potential's quench, last relaxed in r²SCAN+rVV10 by our DFT code.", "cubic_cell_side_angstrom": 11.233, "positions_angstrom": {"B": [[5.31, 0.42, 4.66], [8.17, 3.35, 5.3], [2.93, 8.7, 5.25], [9.7, 7.5, 1.66], [0.81, 3.72, 10.9], [4.11, 5.43, 3.04], [2.79, 0.73, 9.69], [7.73, 5.06, 10.02], [10.16, 0.16, 8.22], [9.67, 2.24, 3.81], [3.78, 4.33, 7.63], [0.63, 1.28, 10.61], [5.08, 9.62, 6.03], [3.82, 3.61, 1.62]], "O": [[1.97, 4.11, 10.26], [5.29, 4.85, 3.44], [0.27, 4.24, 0.74], [11.04, 0.94, 7.57], [3.22, 4.67, 2.29], [6.67, 2.81, 2.37], [3.49, 10.87, 9.28], [5.75, 7.24, 1.3], [8.11, 7.92, 4.7], [1.51, 7.06, 10.33], [1.66, 7.2, 1.87], [3.74, 8.8, 1.7], [9.93, 0.96, 3.29], [7.43, 5.27, 1.98], [3.77, 9.72, 5.45], [9.92, 9.76, 4.42], [10.61, 7.33, 0.69], [8.56, 9.26, 9.73], [4.06, 2.45, 2.29], [7.37, 5.22, 8.66], [0.46, 10.4, 2.67], [10.12, 7.48, 2.99], [10.07, 3.32, 3.16], [5.69, 0.54, 3.32], [1.46, 0.53, 9.82], [7.74, 8.39, 7.36], [10.56, 7.42, 5.52], [10.23, 7.99, 8.12], [4.43, 8.16, 10.35], [3.85, 6.71, 3.32], [7.94, 0.2, 0.02], [5.66, 8.28, 5.78], [7.61, 4.21, 4.39], [5.61, 1.08, 0.72], [4.25, 4.18, 8.94], [0.37, 0.77, 0.63], [8.89, 2.26, 4.96], [5.02, 9.67, 7.56], [6.07, 11.13, 9.56], [9.57, 5.64, 7.17], [8.37, 7.61, 1.38], [1.21, 9.98, 7.13], [1.86, 5.4, 5.0], [5.86, 10.69, 5.45], [7.04, 6.16, 6.37], [3.42, 1.89, 9.99], [9.94, 10.06, 0.67], [3.42, 5.61, 7.3], [9.4, 10.45, 7.55], [4.42, 1.39, 5.08], [3.75, 3.34, 6.72], [2.79, 7.73, 6.22], [10.0, 0.23, 9.62], [4.84, 1.13, 7.62], [7.15, 6.17, 10.69], [1.15, 9.33, 0.37], [0.21, 2.54, 10.33], [7.98, 3.64, 6.63], [5.96, 9.73, 0.59], [2.28, 8.59, 4.03], [8.4, 4.09, 10.54], [4.22, 3.8, 0.33], [2.31, 1.2, 6.78], [0.92, 6.38, 7.33], [0.53, 0.36, 5.07]], "Si": [[6.74, 4.29, 3.06], [3.44, 3.5, 10.17], [5.5, 1.68, 2.21], [4.92, 10.99, 8.46], [2.89, 7.87, 2.72], [3.8, 1.73, 6.53], [7.18, 6.57, 1.04], [10.65, 6.84, 7.04], [6.34, 11.13, 11.15], [8.98, 9.02, 8.17], [9.68, 8.18, 4.4], [9.1, 10.51, 10.61], [0.97, 7.65, 0.42], [2.21, 6.19, 6.29], [0.99, 0.22, 6.64], [8.03, 5.14, 7.2], [7.14, 7.74, 5.96], [0.24, 10.44, 1.1], [10.83, 11.0, 3.92], [4.91, 8.47, 0.6]], "Sr": [[9.49, 2.74, 0.83], [2.22, 8.67, 8.79], [5.51, 7.01, 8.62], [0.59, 5.07, 3.01]]}}, "density": {"method": "The volume that VASP's r²SCAN+rVV10 gave after the learned potential's quench.", "known_error": "It was 4% from the measured density (root mean square) in 45 oxide glasses and dense films.", "g_per_cm3": 2.46}, "thermal_conductivity": {"method": "Calculated by the harmonic theory of Allen and Feldman, in r²SCAN+rVV10 without spin, by our plane-wave PAW DFT code. That relaxed the cell's atoms again at its volume, to 0.003 eV/Å, and found its force constants by perturbation theory, at 500 eV and Γ. They were interpolated to 4×4×4 wavevectors, with the long-ranged forces of the Born charges. A mode's diffusivity sums its couplings to the others by the heat flux, and we gave that sum's delta function a Gaussian's standard deviation of 1.6 meV, which is four spacings of the lower half of the modes. The modes have Bose–Einstein statistics, and the structure is frozen at every temperature. Anharmonicity, the long free paths of sound waves, any electrons' heat and a film's interfaces are left out.", "known_error": "It usually reads low, and it failed its check on films. For about 55 bulk oxide glasses at room temperature, it gave a median 0.8 of the measured value, and 0.65 to 1.1 for eight in ten. About a quarter of those were measured as diffusivities, which we multiplied by our own heat capacities. For 19 oxide and nitride films the median was 0.8 too, but that range was 0.5 to 1.6, and it predicted the changes between one laboratory's films no better than assuming none. In–Zn and In–Ga–Zn oxides read 0.45 to 0.75, and no oxide of Hf or Zr could be checked. Other temperatures are nearly unchecked, and the cold values can be much lower still, as Si₃N₄'s was at 100 K.", "at_300_k_w_per_m_k": 0.693, "along_x_y_and_z_at_300_k_w_per_m_k": [0.659, 0.614, 0.805], "by_temperature_w_per_m_k": {"100 K": 0.35, "150 K": 0.477, "200 K": 0.57, "250 K": 0.639, "300 K": 0.693, "400 K": 0.77, "500 K": 0.821, "600 K": 0.855}}, "dielectric_response": {"method": "Perturbation theory in r²SCAN+rVV10 by our DFT code, on a shifted 2×2×2 mesh, with the ions' part from the harmonic modes at Γ. One soft mode can dominate that part in a cell.", "known_error": "These weren't themselves checked against measurements. In 356 oxide cells both constants were a median 2% above those of a method in VASP, whose static constant erred by about 25% against measured oxides. That one was 1.6 to 1.8 times too high for five of nine films with much La or Zr, and only 0.4 to 0.6 of the four highest measured constants, those of Nb₂O₅, SrTa₂O₆, LaLuO₃ and a bismuth borate.", "electronic_dielectric_constant": 2.29, "static_dielectric_constant": 5.37, "mean_born_charges_e": {"B": 2.23, "O": -1.62, "Si": 3.21, "Sr": 2.44}}, "run_times": ["r²SCAN+rVV10 relaxation, perturbation theory with a field and Allen–Feldman sums in our DFT code (103 atoms): 450 s on 16 vCPUs (AMD EPYC)."]}